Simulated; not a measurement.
{"material": "amorphous Y₀.₈Ga₀.₂O₁.₅ on monolayer MoS₂", "family": "amorphous insulators on monolayer channels", "design": {"channel": "MoS2", "host": "Y", "guest": "Ga", "share": 0.2, "nitrogen": 0}, "what": "one periodic stack of amorphous Y₀.₈Ga₀.₂O₁.₅ and monolayer MoS₂, with two interfaces", "formula": "Ga9Mo12Y37H8O73S24", "method": "A stack is periodic, with one perfect trigonal prismatic sheet of 12 formula units between the two faces of a film of the insulator. The film was melted and quenched alone by the learned potential PET-MAD, with every mass set to 25 u, and four hydrogens on each face, which extra anions balance (two H₂O in an oxide). Restraints kept it within 21 Å, the anions apart, and each hydrogen on an anion near its face. That potential, with D3's dispersion, laid the sheet on the film and set the stack's height. Then r²SCAN+rVV10 relaxed its atoms for up to about eight steps at Γ, and r²SCAN at one other k-point lined up the sheet and the film's middle by the potentials at their atoms. The insulator's edges are medians over 6 cells of the glass alone, which PET-MAD quenched and r²SCAN relaxed. They are from PBE0 with 1/ε∞ of exact exchange, in one snapshot of PET-MAD's zero-point and 300 K vibrations. The sheet is cut from the 2H crystal, as r²SCAN+rVV10 relaxes that. Its edges are the free sheet's in HSE06, each moved as spin–orbit coupling moves r²SCAN's. The code is our DFT code, but for the crystal, the spin–orbit shifts and the glass's ε∞, which are VASP's.", "check_against_measurements": {"summary": "This method failed its check, against 20 barriers for holes by photoemission on MoS₂ and WS₂ of one or more layers. A change of insulator was 1.31 eV off (root mean square), where 0.5 was allowed and predicting no change gives 1.28. The values were 1.0 eV off, and the worst, one each of TiO₂ and ZnO, 2.5 eV. Three changes of channel on silica were 0.95 eV off, against 0.57. Six conduction edges by internal photoemission were from 0.4 eV too low to 1.4 eV too high. These figures are from before hydrogen was tethered to the anions in the melt. The channel's gap, which the barrier for electrons subtracts, is unchecked, as are the density, the permittivity and the bonds.", "properties": {}}, "caveats": ["The barriers rest on the dipoles of the film's faces, which the potential and the assumed amount of hydrogen set, and the standard errors leave that out. The potential feels no long-range field, and nothing keeps a film unpolarised. So a stack's barriers are for the film's middle, between faces whose own can differ by 2 eV. An insulator that is grown on a sheet may meet it quite differently, and its screening of the sheet's gap isn't included.", "A stack has a gap if r²SCAN gives it over 0.3 eV at its one k-point. The others are averaged in, and the mean is unsound if they are the majority.", "By our own rule, a cell is partly crystallised if its cations' strongest Bragg peak is over half a perfect crystal's. Glassy ones have 0.15 to 0.4 of it, and some lie between.", "The hybrid's gaps of these glasses can miss those of real films by about 2 eV either way. Silica's is 9.9 eV against a measured 8.9 (Afanas'ev and Stesmans, 2000).", "The quick quench leaves defects in some films, such as molecules of water, or silicon with under four anions."], "this_stack": {"electron_barrier_ev": 3.331, "hole_barrier_ev": 0.116, "r2scan_gap_at_one_k_point_ev": 1.055}, "mean_of_all_stacks": {"electron_barrier_ev": 3.084, "hole_barrier_ev": 0.362, "percent_with_a_gap": 100.0}, "partly_crystallised": false, "strongest_bragg_peak_of_the_cations": 0.312, "closest_pair_across_without_hydrogen": {"atoms": "S–O", "angstrom": 2.97}, "hydrogens_on_no_anion": 0, "oxygens_with_two_or_more_hydrogens": 0, "quench_ps": 15.3, "structure_from_learned_potential": {"lattice_angstrom": [[11.0, 0.0, 0.0], [-5.5, 9.526, 0.0], [0.0, 0.0, 25.701]], "sites_fractional": [["Mo", 0.1709, 0.6738, 0.0547], ["S", 0.836, 0.3382, 0.9947], ["S", 0.8377, 0.339, 0.1151], ["Mo", 0.3364, 0.0058, 0.0555], ["S", 0.0034, 0.6727, 0.9939], ["S", 0.0046, 0.6747, 0.115], ["Mo", 0.17, 0.1732, 0.0556], ["S", 0.8363, 0.8395, 0.9944], ["S", 0.8391, 0.8418, 0.1149], ["Mo", 0.3372, 0.5064, 0.056], ["S", 0.0046, 0.1736, 0.9944], ["S", 0.0027, 0.1732, 0.1156], ["Mo", 0.5039, 0.8401, 0.055], ["S", 0.1712, 0.5058, 0.9947], ["S", 0.1693, 0.5064, 0.1155], ["Mo", 0.5033, 0.3407, 0.0575], ["S", 0.1712, 0.0076, 0.9945], ["S", 0.1689, 0.0048, 0.1151], ["Mo", 0.6704, 0.6736, 0.0556], ["S", 0.3393, 0.3406, 0.9967], ["S", 0.3355, 0.3396, 0.1173], ["Mo", 0.8374, 0.0071, 0.0548], ["S", 0.5034, 0.6723, 0.9951], ["S", 0.5036, 0.6746, 0.1161], ["Mo", 0.6696, 0.1724, 0.0556], ["S", 0.3383, 0.8408, 0.9945], ["S", 0.338, 0.8403, 0.1152], ["Mo", 0.8373, 0.5063, 0.055], ["S", 0.5018, 0.1761, 0.9971], ["S", 0.5029, 0.1722, 0.1167], ["Mo", 0.0036, 0.8396, 0.0543], ["S", 0.6686, 0.5053, 0.9957], ["S", 0.6722, 0.5086, 0.1168], ["Mo", 0.0036, 0.3389, 0.0548], ["S", 0.6704, 0.0068, 0.9945], ["S", 0.6707, 0.0062, 0.1156], ["O", 0.5477, 0.3518, 0.5769], ["O", 0.7417, 0.2333, 0.5588], ["O", 0.3168, 0.7455, 0.4254], ["Y", 0.8809, 0.4086, 0.5063], ["O", 0.1332, 0.9013, 0.7088], ["Y", 0.7325, 0.0859, 0.7307], ["O", 0.7585, 0.2852, 0.778], ["Ga", 0.0619, 0.9802, 0.2725], ["Y", 0.4452, 0.5624, 0.3119], ["O", 0.5525, 0.117, 0.8854], ["O", 0.08, 0.6224, 0.524], ["Y", 0.6024, 0.5046, 0.5124], ["O", 0.1621, 0.0656, 0.3356], ["O", 0.5027, 0.3531, 0.8249], ["O", 0.2677, 0.3438, 0.3352], ["Y", 0.5575, 0.0068, 0.5436], ["Y", 0.4435, 0.8961, 0.8249], ["Ga", 0.3455, 0.3899, 0.4066], ["Y", 0.0126, 0.5428, 0.2879], ["Ga", 0.6132, 0.8136, 0.633], ["O", 0.3854, 0.5207, 0.5415], ["O", 0.9778, 0.3496, 0.3328], ["Y", 0.0723, 0.3106, 0.6955], ["Y", 0.2329, 0.8416, 0.4856], ["O", 0.9471, 0.7684, 0.4225], ["Y", 0.46, 0.9378, 0.3708], ["O", 0.71, 0.0511, 0.3583], ["O", 0.4252, 0.0828, 0.5037], ["Ga", 0.0843, 0.1954, 0.8039], ["O", 0.819, 0.6284, 0.5272], ["O", 0.1555, 0.3396, 0.4285], ["O", 0.8354, 0.2549, 0.441], ["O", 0.3788, 0.3224, 0.4703], ["O", 0.4073, 0.5796, 0.3985], ["O", 0.9609, 0.116, 0.7467], ["O", 0.8551, 0.24, 0.6639], ["O", 0.377, 0.792, 0.532], ["O", 0.5641, 0.3987, 0.6888], ["O", 0.2994, 0.8857, 0.312], ["O", 0.5107, 0.4366, 0.265], ["O", 0.7905, 0.4838, 0.3277], ["O", 0.6028, 0.9522, 0.4597], ["Y", 0.6883, 0.3035, 0.6368], ["O", 0.3021, 0.9812, 0.4145], ["Y", 0.5579, 0.2642, 0.7589], ["O", 0.2635, 0.902, 0.8737], ["O", 0.4988, 0.3863, 0.3758], ["O", 0.9522, 0.8702, 0.6156], ["O", 0.6928, 0.9354, 0.5773], ["Y", 0.9992, 0.6392, 0.7073], ["O", 0.5015, 0.8075, 0.2986], ["O", 0.0052, 0.2797, 0.8418], ["O", 0.4317, 0.7783, 0.6465], ["O", 0.8304, 0.7024, 0.7178], ["O", 0.5329, 0.1658, 0.3538], ["O", 0.2598, 0.4739, 0.6509], ["Y", 0.0452, 0.1857, 0.3538], ["Y", 0.4173, 0.4243, 0.6241], ["Ga", 0.0796, 0.0315, 0.5814], ["Y", 0.1802, 0.2978, 0.5113], ["Y", 0.8931, 0.8577, 0.4844], ["O", 0.908, 0.0171, 0.4179], ["O", 0.1596, 0.717, 0.6376], ["Y", 0.7679, 0.2878, 0.3623], ["Y", 0.9407, 0.9338, 0.6941], ["O", 0.9108, 0.4494, 0.876], ["O", 0.598, 0.6363, 0.6337], ["Y", 0.2366, 0.6074, 0.5833], ["O", 0.6994, 0.7622, 0.2326], ["Y", 0.1644, 0.9026, 0.7919], ["Y", 0.1145, 0.8514, 0.3629], ["Y", 0.9773, 0.6987, 0.5851], ["Y", 0.7421, 0.5886, 0.3946], ["O", 0.9927, 0.0831, 0.529], ["Y", 0.4046, 0.4819, 0.815], ["Y", 0.73, 0.892, 0.3051], ["O", 0.1422, 0.0746, 0.8263], ["O", 0.6797, 0.6843, 0.332], ["Y", 0.8866, 0.1543, 0.5893], ["Y", 0.389, 0.2356, 0.306], ["O", 0.1905, 0.6998, 0.2228], ["Ga", 0.3237, 0.7598, 0.2756], ["O", 0.9795, 0.79, 0.2848], ["Y", 0.4725, 0.7144, 0.4711], ["O", 0.0994, 0.5099, 0.7313], ["Y", 0.1808, 0.5381, 0.3869], ["O", 0.0473, 0.3664, 0.5503], ["O", 0.2436, 0.5788, 0.3035], ["O", 0.5117, 0.6001, 0.7428], ["O", 0.7279, 0.9112, 0.6871], ["Y", 0.3399, 0.6385, 0.7189], ["Ga", 0.7746, 0.0647, 0.4288], ["O", 0.9411, 0.0486, 0.283], ["O", 0.2914, 0.3337, 0.8822], ["Ga", 0.4067, 0.169, 0.5614], ["Y", 0.3589, 0.1668, 0.8674], ["Y", 0.3437, 0.9248, 0.6725], ["Y", 0.7815, 0.2172, 0.8525], ["O", 0.5634, 0.1213, 0.6985], ["O", 0.0448, 0.1373, 0.6396], ["O", 0.1022, 0.9065, 0.5311], ["O", 0.346, 0.8305, 0.7476], ["O", 0.8509, 0.488, 0.2251], ["O", 0.6894, 0.4045, 0.4537], ["O", 0.2614, 0.1982, 0.577], ["Y", 0.7381, 0.5887, 0.2615], ["Y", 0.4722, 0.21, 0.4324], ["O", 0.6617, 0.6908, 0.4617], ["Y", 0.0908, 0.5189, 0.8175], ["O", 0.3292, 0.6409, 0.8223], ["O", 0.8616, 0.5167, 0.6392], ["O", 0.6633, 0.0067, 0.8112], ["O", 0.0593, 0.6298, 0.3648], ["O", 0.448, 0.0651, 0.6055], ["O", 0.0394, 0.6773, 0.7935], ["O", 0.3928, 0.0703, 0.7969], ["O", 0.2252, 0.3527, 0.7661], ["Ga", 0.6481, 0.5972, 0.7012], ["O", 0.2298, 0.0982, 0.2373], ["H", 0.2049, 0.6486, 0.1952], ["H", 0.8677, 0.4806, 0.1888], ["H", 0.2333, 0.092, 0.2], ["H", 0.7038, 0.7921, 0.1972], ["H", 0.2074, 0.8415, 0.9015], ["H", 0.5457, 0.0942, 0.9218], ["H", 0.8717, 0.5103, 0.8742], ["H", 0.2042, 0.3159, 0.8975]]}, "structure_after_r2scan": {"lattice_angstrom": [[11.0, 0.0, 0.0], [-5.5, 9.526, 0.0], [0.0, 0.0, 25.701]], "sites_fractional": [["Mo", 0.2352, 0.7233, 0.0512], ["S", 0.9017, 0.3891, 0.9915], ["S", 0.9034, 0.39, 0.1129], ["Mo", 0.4036, 0.0575, 0.0516], ["S", 0.0673, 0.7212, 0.9904], ["S", 0.0694, 0.7249, 0.1117], ["Mo", 0.2365, 0.2251, 0.0513], ["S", 0.9017, 0.8901, 0.99], ["S", 0.9036, 0.8907, 0.1119], ["Mo", 0.4024, 0.5566, 0.0515], ["S", 0.0692, 0.2239, 0.9907], ["S", 0.069, 0.2229, 0.1123], ["Mo", 0.569, 0.8904, 0.0512], ["S", 0.2352, 0.5558, 0.9904], ["S", 0.2357, 0.5568, 0.1118], ["Mo", 0.5691, 0.3916, 0.0536], ["S", 0.2379, 0.0591, 0.9901], ["S", 0.2352, 0.0564, 0.111], ["Mo", 0.7363, 0.7242, 0.0513], ["S", 0.4054, 0.3916, 0.9915], ["S", 0.4007, 0.3906, 0.1134], ["Mo", 0.9027, 0.0568, 0.0513], ["S", 0.569, 0.7232, 0.9905], ["S", 0.5689, 0.724, 0.1117], ["Mo", 0.7362, 0.2241, 0.0527], ["S", 0.4025, 0.8901, 0.9908], ["S", 0.4022, 0.8896, 0.1122], ["Mo", 0.902, 0.5561, 0.0519], ["S", 0.5713, 0.2284, 0.9928], ["S", 0.5687, 0.2229, 0.1137], ["Mo", 0.0684, 0.8898, 0.0504], ["S", 0.7347, 0.5556, 0.9913], ["S", 0.7366, 0.5596, 0.1132], ["Mo", 0.0686, 0.3895, 0.0516], ["S", 0.7361, 0.0587, 0.9906], ["S", 0.7359, 0.0556, 0.1125], ["O", 0.5215, 0.3284, 0.579], ["O", 0.7225, 0.2157, 0.5609], ["O", 0.3094, 0.7391, 0.4272], ["Y", 0.8659, 0.3951, 0.5089], ["O", 0.1097, 0.8809, 0.7101], ["Y", 0.7086, 0.0667, 0.7309], ["O", 0.7341, 0.2647, 0.7789], ["Ga", 0.0461, 0.9858, 0.2743], ["Y", 0.4343, 0.5572, 0.3142], ["O", 0.5252, 0.0974, 0.888], ["O", 0.0717, 0.6113, 0.5243], ["Y", 0.583, 0.4765, 0.5131], ["O", 0.1505, 0.0652, 0.3367], ["O", 0.4791, 0.3324, 0.8257], ["O", 0.2539, 0.3416, 0.3361], ["Y", 0.5402, 0.9933, 0.545], ["Y", 0.4165, 0.871, 0.8244], ["Ga", 0.3311, 0.3821, 0.4083], ["Y", 0.9973, 0.5243, 0.2904], ["Ga", 0.592, 0.7961, 0.6342], ["O", 0.3676, 0.5031, 0.5442], ["O", 0.9579, 0.3399, 0.3362], ["Y", 0.0507, 0.2909, 0.6964], ["Y", 0.2172, 0.8265, 0.4866], ["O", 0.9292, 0.7566, 0.4218], ["Y", 0.4415, 0.9266, 0.3706], ["O", 0.688, 0.0417, 0.361], ["O", 0.4069, 0.0681, 0.5034], ["Ga", 0.0549, 0.1707, 0.8054], ["O", 0.792, 0.542, 0.5326], ["O", 0.144, 0.334, 0.4308], ["O", 0.8286, 0.2429, 0.443], ["O", 0.3649, 0.3117, 0.4717], ["O", 0.3991, 0.573, 0.4017], ["O", 0.9366, 0.0949, 0.7476], ["O", 0.8346, 0.2215, 0.6655], ["O", 0.3629, 0.7772, 0.5333], ["O", 0.5438, 0.3816, 0.6899], ["O", 0.283, 0.8772, 0.3109], ["O", 0.5024, 0.4357, 0.2659], ["O", 0.7787, 0.4766, 0.3274], ["O", 0.5951, 0.9377, 0.4636], ["Y", 0.6716, 0.2911, 0.6374], ["O", 0.2813, 0.9658, 0.4142], ["Y", 0.5337, 0.2445, 0.7587], ["O", 0.2421, 0.882, 0.8754], ["O", 0.4816, 0.3773, 0.3762], ["O", 0.9264, 0.8468, 0.6141], ["O", 0.6728, 0.9201, 0.5795], ["Y", 0.9807, 0.6224, 0.7086], ["O", 0.4883, 0.7992, 0.3003], ["O", 0.9772, 0.2532, 0.8457], ["O", 0.4095, 0.7586, 0.6482], ["O", 0.8102, 0.6852, 0.7197], ["O", 0.513, 0.1553, 0.3538], ["O", 0.2397, 0.4538, 0.6531], ["Y", 0.0325, 0.1864, 0.3558], ["Y", 0.3985, 0.408, 0.6252], ["Ga", 0.0545, 0.0113, 0.581], ["Y", 0.1652, 0.2884, 0.5138], ["Y", 0.8825, 0.8632, 0.4797], ["O", 0.8912, 0.0057, 0.4145], ["O", 0.1372, 0.6989, 0.638], ["Y", 0.7465, 0.282, 0.3685], ["Y", 0.9175, 0.9131, 0.6937], ["O", 0.8805, 0.4281, 0.8757], ["O", 0.5781, 0.6193, 0.6355], ["Y", 0.2199, 0.5918, 0.5846], ["O", 0.6909, 0.7631, 0.2342], ["Y", 0.1391, 0.8819, 0.7928], ["Y", 0.0969, 0.8448, 0.3617], ["Y", 0.9571, 0.6765, 0.5849], ["Y", 0.726, 0.5761, 0.396], ["O", 0.9726, 0.0713, 0.5284], ["Y", 0.381, 0.4622, 0.8173], ["Y", 0.7194, 0.8884, 0.3091], ["O", 0.1178, 0.0543, 0.8289], ["O", 0.6676, 0.6784, 0.3348], ["Y", 0.8671, 0.1393, 0.5904], ["Y", 0.3767, 0.2328, 0.3066], ["O", 0.1856, 0.6866, 0.2212], ["Ga", 0.3093, 0.7498, 0.2767], ["O", 0.9586, 0.7962, 0.2863], ["Y", 0.4633, 0.7034, 0.4749], ["O", 0.0784, 0.4903, 0.7324], ["Y", 0.1709, 0.5353, 0.3902], ["O", 0.0333, 0.354, 0.5547], ["O", 0.23, 0.5707, 0.306], ["O", 0.4879, 0.5783, 0.7451], ["O", 0.7054, 0.8911, 0.689], ["Y", 0.3173, 0.6172, 0.7197], ["Ga", 0.7591, 0.0553, 0.4296], ["O", 0.9252, 0.0535, 0.2847], ["O", 0.2697, 0.3138, 0.8873], ["Ga", 0.3816, 0.1472, 0.5622], ["Y", 0.3342, 0.146, 0.8668], ["Y", 0.3207, 0.9046, 0.6733], ["Y", 0.7538, 0.1943, 0.8525], ["O", 0.5417, 0.1043, 0.6983], ["O", 0.0217, 0.115, 0.6402], ["O", 0.0726, 0.8854, 0.5286], ["O", 0.3207, 0.8086, 0.7484], ["O", 0.8604, 0.5135, 0.2218], ["O", 0.6729, 0.379, 0.4454], ["O", 0.2362, 0.1769, 0.5761], ["Y", 0.7321, 0.5913, 0.2639], ["Y", 0.4468, 0.1921, 0.4318], ["O", 0.6571, 0.6758, 0.4694], ["Y", 0.0666, 0.4943, 0.818], ["O", 0.3044, 0.6197, 0.8246], ["O", 0.8434, 0.5011, 0.6435], ["O", 0.6364, 0.9864, 0.8118], ["O", 0.0504, 0.626, 0.3643], ["O", 0.4174, 0.0381, 0.6052], ["O", 0.0199, 0.6566, 0.7962], ["O", 0.3674, 0.0497, 0.797], ["O", 0.1972, 0.3334, 0.7706], ["Ga", 0.6274, 0.5801, 0.7031], ["O", 0.211, 0.1001, 0.237], ["H", 0.201, 0.625, 0.1988], ["H", 0.919, 0.5637, 0.1926], ["H", 0.2159, 0.0849, 0.2004], ["H", 0.6659, 0.7831, 0.2008], ["H", 0.1734, 0.8107, 0.8979], ["H", 0.5013, 0.0457, 0.9203], ["H", 0.8439, 0.489, 0.8671], ["H", 0.1735, 0.2892, 0.894]]}, "definitions": "The barrier for holes is the channel's valence edge less the insulator's, and that for electrons is the insulator's conduction edge less the channel's. By our own rule, the glass's valence edge passes over one filled level for every 20 anions, which in oxides usually puts it 0.2 to 0.7 eV under the highest, and with nitrogen can put it further. Its conduction edge passes over up to as many empty levels that are spread over fewer than ten atoms.", "run_times": ["r²SCAN and HSE06 on the channel in our DFT code, 2 runs (3 to 12 atoms): 8 to 30 s each on 16 vCPUs (AMD EPYC, Intel Xeon).", "melt, quench and vibrations of the glass with PET-MAD, 6 runs (100 atoms): 1,269 to 1,953 s each on 4 vCPUs (AMD EPYC).", "r²SCAN relaxation of the glass in our DFT code, 6 runs (100 atoms): 99 to 642 s each on 16 vCPUs (AMD EPYC, Intel Xeon).", "levels of the glass in our DFT code, once with HSE06 and twice with dielectric-dependent PBE0, 6 runs (100 atoms): 203 to 307 s each on 16 vCPUs (AMD EPYC).", "melt and quench of the film with PET-MAD, 16 runs (127 atoms): 789 to 1,970 s each on 4 vCPUs (AMD EPYC, Intel Xeon).", "relaxation of the sheet on the film with PET-MAD and D3, 16 runs (163 atoms): 282 to 699 s each on 4 vCPUs (AMD EPYC, Intel Xeon).", "r²SCAN+rVV10 relaxation of the stack in our DFT code, 16 runs (163 atoms): 71 to 140 s each on 16 vCPUs (AMD EPYC)."]}